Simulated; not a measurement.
{"material": "amorphous C₈₃H₁₇ at 1.867 g/cm³", "nominal_atomic_percent": {"C": 83.0, "H": 17.0}, "how_its_cells_were_made": "Learned potentials (NEPs) cooled 6 melts of about 115 atoms (starting temperature 4000 K) at 35 to 560 K/ps, at the stated density. Of several coolings of each, the amorphous one of lowest energy was annealed by the learned potential PET-MAD. The amorphous ones were 5 from NEP89. VASP, in r²SCAN+rVV10 without spin, then relaxed each glass's atoms at 0 K. Springs hindered gas molecules from forming while it was hot. The density is an input. So fast a quench leaves far more dangling bonds than a real film has, and the composition may really crystallise or unmix.", "remarks": ["Some of these results are doubtful; see the notes after them."], "cell": "Number 5 of 5. One cell's values scatter about the glass's.", "atoms_in_the_cell": {"C": 96, "H": 20}, "structure": {"method": "A learned potential's quench, last relaxed in r²SCAN+rVV10 by our DFT code.", "cubic_cell_side_angstrom": 10.143, "positions_angstrom": {"C": [[5.75, 10.14, 9.89], [3.4, 9.39, 6.04], [2.79, 1.26, 7.21], [9.52, 3.1, 8.32], [3.93, 8.27, 1.91], [2.67, 5.76, 6.27], [1.87, 4.58, 4.21], [2.01, 9.1, 0.55], [5.4, 4.34, 8.19], [6.93, 2.11, 9.73], [9.68, 5.93, 0.89], [7.66, 3.09, 3.71], [7.02, 9.61, 0.11], [1.08, 2.61, 6.52], [0.29, 1.73, 5.7], [6.12, 7.52, 0.91], [3.73, 0.01, 4.96], [8.19, 1.43, 9.64], [4.85, 8.15, 0.82], [6.1, 7.89, 5.1], [6.77, 3.89, 1.49], [0.52, 3.35, 7.54], [9.16, 1.81, 8.66], [3.87, 4.84, 6.43], [7.05, 8.75, 3.17], [3.77, 7.96, 6.18], [3.59, 3.9, 1.68], [0.26, 4.78, 0.71], [4.33, 4.53, 4.96], [3.49, 3.55, 7.13], [4.44, 3.26, 8.11], [1.41, 7.78, 6.89], [9.61, 0.78, 7.72], [9.63, 6.32, 4.55], [0.38, 6.12, 5.56], [5.3, 2.92, 3.36], [9.46, 6.79, 7.73], [1.22, 9.14, 7.11], [2.61, 8.84, 1.82], [3.18, 3.75, 4.25], [1.4, 0.2, 3.6], [9.15, 7.83, 2.3], [8.11, 6.23, 7.65], [9.93, 1.78, 4.29], [1.14, 4.32, 1.74], [4.26, 1.8, 3.25], [0.7, 9.31, 0.15], [0.99, 4.78, 3.14], [5.05, 5.33, 7.24], [3.2, 9.69, 9.88], [8.46, 2.03, 4.44], [10.1, 8.9, 9.08], [7.22, 8.31, 0.56], [4.51, 8.53, 3.24], [9.58, 6.4, 2.21], [6.88, 3.87, 4.75], [5.87, 8.45, 3.84], [8.25, 0.15, 10.14], [8.13, 1.49, 5.66], [5.73, 1.4, 9.45], [6.44, 6.25, 1.44], [1.62, 5.39, 5.39], [2.67, 7.15, 6.6], [6.72, 3.48, 0.02], [3.56, 9.28, 3.83], [9.68, 7.49, 8.97], [8.43, 7.24, 4.57], [9.28, 7.02, 0.05], [7.18, 6.62, 6.74], [4.43, 4.82, 1.14], [3.89, 3.23, 2.95], [2.59, 2.54, 6.46], [5.71, 6.45, 6.83], [10.05, 5.74, 3.31], [2.33, 9.46, 3.06], [6.6, 2.81, 2.58], [0.28, 6.89, 6.79], [5.56, 3.73, 4.59], [7.37, 7.34, 5.49], [2.27, 3.8, 1.14], [3.72, 1.07, 8.17], [3.07, 2.48, 5.08], [2.51, 9.92, 7.12], [8.7, 8.12, 0.87], [5.08, 7.46, 6.01], [9.37, 9.36, 0.3], [0.09, 9.7, 7.87], [3.66, 1.4, 4.54], [3.44, 9.77, 8.38], [9.35, 1.23, 6.38], [5.8, 5.06, 1.52], [4.63, 1.97, 8.73], [6.29, 4.27, 9.2], [0.32, 1.05, 3.25], [4.64, 9.34, 0.08], [8.22, 8.03, 3.42]], "H": [[7.78, 4.3, 1.62], [9.08, 3.9, 8.89], [0.46, 4.41, 9.87], [7.13, 1.42, 6.07], [7.02, 9.42, 2.34], [7.49, 6.16, 1.67], [4.45, 1.1, 2.45], [4.24, 9.08, 8.12], [8.43, 3.74, 3.29], [1.57, 0.31, 4.66], [3.04, 0.58, 0.08], [1.13, 4.21, 7.85], [10.09, 8.39, 2.46], [7.74, 5.76, 8.55], [4.45, 5.51, 4.47], [9.98, 1.04, 2.27], [6.73, 1.81, 2.15], [2.21, 3.61, 0.07], [7.39, 4.46, 5.5], [4.03, 5.45, 0.35]]}}, "density": {"method": "It's an input.", "g_per_cm3": 1.87}, "pressure": {"method": "The static pressure at that density, in r²SCAN+rVV10 by our DFT code.", "known_error": "It was within 1.5 GPa of VASP's in 19 films. It depends on the quench, and isn't a prediction of a deposited film's stress.", "gpa": 2.5}, "thermal_conductivity": {"method": "Calculated by the harmonic theory of Allen and Feldman, in r²SCAN+rVV10 without spin, by our plane-wave PAW DFT code. That relaxed the cell's atoms again at its volume, to 0.003 eV/Å, and found its force constants by perturbation theory, at 500 eV and the k-point (¼, ¼, ¼). They were interpolated to 4×4×4 wavevectors. The long-ranged forces of the Born charges are left out in this cell, where the filled and empty levels at that k-point, which may be a defect's, lie within 0.5 eV, and the levels there are smeared by 0.05 eV. A mode's diffusivity sums its couplings to the others by the heat flux, and we gave that sum's delta function a Gaussian's standard deviation of 2.6 meV, which is four spacings of the lower half of the modes. The modes have Bose–Einstein statistics, and the structure is frozen at every temperature. Anharmonicity, the long free paths of sound waves, any electrons' heat and a film's interfaces are left out.", "known_error": "It failed its check, and can read far too low. For 17 films of silicon nitride, silicon and carbon at room temperature, it gave a median 0.7 of the measured value, and 0.4 to 1.0 for eight in ten. It told them apart no better than one constant does. Hydrogenated silicon came out at a third of the measured value, and a bulk diamond-like carbon at under a tenth. Three carbon films read 0.8 to 1.5 at room temperature, and 0.4 to 0.9 at 100 K.", "cautions": ["Some of these results are doubtful; see the notes after them."], "at_300_k_w_per_m_k": 1.22, "along_x_y_and_z_at_300_k_w_per_m_k": [1.49, 1.07, 1.1], "by_temperature_w_per_m_k": {"100 K": 0.356, "150 K": 0.601, "200 K": 0.835, "250 K": 1.04, "300 K": 1.22, "400 K": 1.49, "500 K": 1.68, "600 K": 1.8}, "notes_on_the_results": {"cautions": ["In this cell, halving or doubling the Gaussian changes the value at 100 K by 12%."]}}, "notes_on_the_results": {"remarks": ["1 of the 6 melts ended with crystallites or stacked layers, and is left out."]}, "run_times": ["r²SCAN+rVV10 relaxation, perturbation theory and Allen–Feldman sums in our DFT code (116 atoms): 541 s on 16 vCPUs (AMD EPYC)."]}